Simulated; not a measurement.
{"formula": "BaLaMgNbO6", "space_group": "F-43m", "property": "large polarons", "method": {"name": "r²SCAN, by Fröhlich's model and Feynman's solution of it, from the band masses, the Born charges and the vibrations at Γ", "program": "dft", "known_error": "In our tests on six simple semiconductors and halides, the electrons' coupling lay within 20% of the value that follows from measurements in five (listed by Devreese, arXiv:cond-mat/0004497) and was half of it in CuCl (whose measured phonon we took from memory), and holes, edges of d or f bands and compounds of Pb, Bi or Po weren't tested."}, "notes": ["Masses are in electron masses, at the polar phonons' energy from each band edge, and α is the Fröhlich coupling. The model leaves out short-range forces, which can trap a carrier whatever its α.", "The remaining notes are on the crystal's structure and ground state.", "In a wide-gap oxide of Ti, V, Nb, Ta, Mo or W, the gap in r²SCAN is typically 0 to 15% below the measured edge of absorption, by our tests."], "caution": "Some of these results are doubtful; see the notes after them.", "values": {"electron_frohlich_coupling": null, "electron_polaron_binding_meV": null, "electron_polaron_mass_m_e": null, "hole_frohlich_coupling": null, "hole_polaron_binding_meV": null, "hole_polaron_mass_m_e": null, "mean_longitudinal_polar_phonon_meV": null}, "structure": {"cell": {"a": 8.046}, "sites": [["Ba", "4a", 0, 0, 0], ["La", "4b", 0.5, 0.5, 0.5], ["Mg", "4c", 0.25, 0.25, 0.25], ["Nb", "4d", 0.75, 0.75, 0.75], ["O", "24g", 0.5042, 0.25, 0.25]], "relaxed_in": "r²SCAN", "starting_structure": "a calculated one from the Alexandria database"}, "ground_state": {"method": "r²SCAN", "program": "dft", "energy_above_hull_meV_per_atom": 61, "magnetic_order": "none"}, "notes_on_the_results": {"notes": ["A vibration at Γ is imaginary, at 200i cm⁻¹, so the crystal would distort. That vibration's kinetic energy is 100% O.", "ε∞ is 4.66. What follows is for the undistorted crystal, and leaves out any vibration that stays imaginary with the long wave's own field. By the others, 1/ε∞ − 1/ε₀, as a mean over directions, is 0.259, which is over 1/ε∞, as it can be only in an unstable crystal. The longitudinal polar modes that screen most lie between 11 and 90 meV. One mean stands for them only roughly. Of all this, only ε∞ counts as a value.", "Electrons, at X: the conductivity mass is 2.1, and α uses ⟨√m⟩² = 2.4. Summed over the polar modes, α is 8.24, and with a mean phonon of 38 meV the length √(ħ/2mω) is 6.5 Å. The polaron is bound by 386 meV, and its mass is 180. With the band's anisotropy, the coupling is taken to add to the polaron's mass as α = 9.48 would in a round band. By direction and band, the masses run from about 1.5 to 6.6 or more, so one mass stands for them only roughly. The polaron's binding and mass are unsure, since so strongly coupled a carrier may well trap itself and hop, which a large polaron's model doesn't describe. None of these numbers for the electrons counts as a value, since the crystal would distort.", "Holes, at Γ: the conductivity mass is 1.9, and α uses ⟨√m⟩² = 2.2, over 3 bands. Summed over the polar modes, α is 7.94, and with a mean phonon of 38 meV the length √(ħ/2mω) is 6.7 Å. The polaron is bound by 367 meV, and its mass is 81. The bands' mixing, which is left out, would make the polaron heavier. By direction and band, the masses run from about 1.2 to 16 or more, so one mass stands for them only roughly. The polaron's binding and mass are unsure, since so strongly coupled a carrier may well trap itself and hop, which a large polaron's model doesn't describe. At 0.78 Å⁻¹ from this edge the band is still within 0.05 eV of it, where even the heaviest fitted mass would put it 0.15 eV away. So the band is flatter along that way than the model takes it to be, or has another valley there, and these carriers' values are rough. None of these numbers for the holes counts as a value, since the crystal would distort."]}, "run_times": {"this_property": ["r²SCAN DFPT Γ-point phonons, permittivity and Born charges with their ground state (10 atoms, 4×4×4 k-mesh, further k-points of its own for the field's response): 17 s on 4 vCPUs (AMD EPYC).", "r²SCAN single point with band energies, 2 runs (10 atoms, 4×4×4 k-mesh): 6 s (bands at 56 k-points) and 6 s (bands at 49 k-points) on 4 vCPUs (AMD EPYC).", "Together these used 1.9 vCPU-minutes."]}}